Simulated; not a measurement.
{"formula": "La2SiO5", "space_group": "C2/c", "property": "point defect", "of": {"defect": "F on O's site", "site": ["O", "4e", 0, 0.248, 0.25]}, "method": {"name": "HSE06 supercell at one k-point, with the atoms held where r²SCAN left them after a search in PBEsol, and corrected for its size", "program": "VASP 6.6.1, with our DFT code for the band gap and the permittivities, and pydefect 0.10.1 for the correction"}, "notes": ["Only the nearest neighbours are listed, so longer bonds may be left out.", "The remaining notes are on the crystal's structure and ground state.", "The gap in r²SCAN is typically 20 to 30% too narrow, by our tests."], "caution": "Some of these results are doubtful; see the notes after them.", "values": {"host_band_gap_eV": 5.57, "stable_charges": [1, 0], "transition_levels": [{"charges": "+1/0", "above_valence_band_eV": 5.13, "below_conduction_band_eV": 0.44}]}, "structure": {"cell": {"a": 11.433, "b": 11.853, "c": 11.655, "beta": 98.8}, "sites": [["La", "8f", 0.0253, 0.1383, 0.4294], ["La", "8f", 0.1411, 0.3571, 0.9302], ["La", "8f", 0.1915, 0.3327, 0.2575], ["Si", "4e", 0, 0.8725, 0.25], ["Si", "8f", 0.1683, 0.4023, 0.5595], ["O", "4e", 0, 0.248, 0.25], ["O", "8f", 0.0217, 0.0514, 0.637], ["O", "8f", 0.0595, 0.3123, 0.5389], ["O", "8f", 0.1155, 0.2077, 0.7898], ["O", "8f", 0.1293, 0.4818, 0.1197], ["O", "8f", 0.1659, 0.22, 0.0767], ["O", "8f", 0.2047, 0.4439, 0.4344], ["O", "8f", 0.2159, 0.1567, 0.3661]], "relaxed_in": "r²SCAN", "starting_structure": "a calculated one from the Materials Project"}, "ground_state": {"method": "r²SCAN", "program": "our DFT code", "energy_above_hull_meV_per_atom": 76, "magnetic_order": "none"}, "notes_on_the_results": {"notes": ["Charges from +1 to −1 were calculated, in a supercell of 96 atoms whose images lie 11.4 Å apart. There, at one mean-value k-point, away from Γ, VASP relaxed twelve defect structures with PBEsol, and then, with r²SCAN, the best at each charge that the defect held. A relaxation stops, often at its first step in the second functional, once it is predicted to gain under 4 meV more in the first or 8 meV in the second, and that gain is counted. One that runs out of steps may have up to 50 meV left. The size correction (after Kumagai and Oba) uses a static permittivity of 11.6 to 15.0 by axis. Of three sites it is on the one that is lowest at a charge of +1, by 0.88 and 0.97 eV in PBEsol. Its other charges were started only there, and on another site its levels may differ. Of the eight sites that O has, only three were calculated.", "VASP then ran HSE06 on three of the defect's structures and on the perfect cell, with the atoms held. Those are the states that were stable in r²SCAN or might become so, and the hybrid hasn't tested any other charge. The valence-band top is the perfect cell's highest level, moved by r²SCAN's step from its k-point to the true top, and the gap of 5.6 eV is HSE06's by our DFT code.", "As the Fermi level rises through the gap, the defect's charge goes from +1 to 0. (+1/0) lies 5.13 eV above the valence-band top and 0.44 eV below the conduction-band bottom. No negative state was found to be stable in the gap.", "Counting from the valence-band top, the study from r²SCAN's energies, in the same gap, has (+1/0) at 4.97 eV.", "At a charge of +1, it has 4 La at 2.51 to 2.63 Å and 4 O at 2.79 to 2.97 Å, where O had 4 La at 2.40 to 2.44 Å and 4 O at 2.84 to 2.99 Å. At a charge of 0, with one unpaired electron and 57% of the atoms' spin on two La, it has 4 La at 2.52 to 2.64 Å and 4 O at 2.78 to 2.96 Å, where O had 4 La at 2.40 to 2.44 Å and 4 O at 2.84 to 2.99 Å.", "Much of the conduction-band bottom lies on La, whose 4f levels r²SCAN misplaces, so the defect's levels are less sure than usual. At a charge of −1 the extra electrons spread widely from each of the search's usual starting structures that settled in PBEsol, whose conduction band lies too low. So four distorted starting structures were relaxed again at a k-point where that band lies 0.28 eV higher. None gave a settled structure with those electrons localised in the gap. A DX centre isn't ruled out.", "HSE06 often makes so wide a gap too narrow, by a few tenths of an eV or, in the widest, by over 2 eV, so levels may lie further from one edge or both than is given, and one just inside the true gap may be missed.", "The remaining notes are on the crystal's structure and ground state.", "The crystal lies 76 meV per atom above another structure of this formula, one from the Materials Project in space group P2_1/c."], "on_the_method": {"known_error": "Twenty donors' levels were 0.13 eV from measured ones on average, but the eight deeper than 0.1 eV were 0.3 off and the worst 1.2."}}, "run_times": {"this_property": ["Our DFT code, r²SCAN single point (48 atoms, 16 k-points): 11 s on 16 vCPUs (AMD EPYC).", "Our DFT code, HSE06 single point (48 atoms, 8 k-points): 3.7 min on 32 vCPUs (AMD EPYC).", "Our DFT code, r²SCAN single point with band energies (48 atoms, 30 k-points, bands at 4 k-points): 18 s on 16 vCPUs (AMD EPYC).", "Our DFT code, r²SCAN DFPT Γ-point phonons, permittivity and Born charges with their ground state (48 atoms, 16 k-points, further k-points of its own for the field's response): 2.8 min on 16 vCPUs (AMD EPYC).", "pydefect, finite-size charge corrections, 16 runs: 2 to 3 s each on 4 vCPUs (AMD EPYC), summing to 38 s.", "Its runs, timed or not, include those on the perfect crystal, and the semilocal search for the defect's structures."]}}